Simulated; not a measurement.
{"series": "decomposition of an adsorbed fragment, as the site changes (reaction: SiH₂* → SiH* + H*; crystal: Si; face: (001)-2×1; cover of the other sites: none; site's atoms: Ge and Ge)", "what_changes": "the site", "about": "These values are gathered from the members' own records, and the series may have further members that aren't given here. A pair of members is compared in the methods that have both. The methods disagree on it if two put it in opposite orders, each by more than any stated margin, and it's otherwise too close to tell if one is within that margin. Signs are counted likewise. A percentage is null where the mean size is within the margin. Agreement between methods doesn't show that they're right.", "quantities": [{"quantity": "the barrier from the lowest earlier minimum on the surface to the saddle, in eV", "methods_and_checks": ["Plane-wave PAW DFT on slabs in the DFT code, with no zero-point terms. A learned potential proposed the structures, r²SCAN+rVV10 converged them, and any other method is a single point on those. This sort of step missed our check against measurements. Against a barrier that we estimated from the measured lifetime of SiH₃ on Si(001) and an assumed prefactor, with zero-point terms added and the lowest of our mechanisms, r²SCAN+rVV10 was 0.34 eV too low (36% of its size). On the same structures the error was 0.34 eV (37%) in HSE06-D3(BJ), 0.53 eV (56%) in rev-vdW-DF2, 0.40 eV (43%) in RPBE. RPBE has no dispersion term, so can put a state that dispersion binds, as it does a large adsorbed molecule, far too high. The methods' agreement is therefore also counted without it."], "members": [{"member": "bridging neighbouring atoms of two dimers in one row (Ge and Ge)", "note": "Its own record lists a doubt.", "r²SCAN+rVV10": 1.02, "HSE06-D3(BJ)": 1.15, "rev-vdW-DF2": 0.73, "RPBE": 0.79}, {"member": "bridging the two atoms of one dimer (Ge and Ge)", "note": "Its own record lists a doubt.", "r²SCAN+rVV10": 1.04, "HSE06-D3(BJ)": 1.1, "rev-vdW-DF2": 0.89, "RPBE": 0.91}], "agreement": {"margin": 0.03, "all methods but RPBE": {"on_each_member's_sign": {"agree": 2, "disagree": 0}, "on_each_pair's_order": {"agree": 0, "disagree": 1}}, "all methods": {"on_each_member's_sign": {"agree": 2, "disagree": 0}, "on_each_pair's_order": {"agree": 0, "disagree": 1}}, "HSE06-D3(BJ) against r²SCAN+rVV10": {"on_each_member's_sign": {"agree": 2, "disagree": 0}, "on_each_pair's_order": {"agree": 0, "disagree": 0, "too_close_to_tell": 1}, "mean_difference": 0.095, "mean_absolute_difference_as_percent_of_the_mean_size": 9.2, "mean_absolute_difference_in_changes_between_members_as_percent_of_their_mean_size": null}, "rev-vdW-DF2 against r²SCAN+rVV10": {"on_each_member's_sign": {"agree": 2, "disagree": 0}, "on_each_pair's_order": {"agree": 0, "disagree": 0, "too_close_to_tell": 1}, "mean_difference": -0.22, "mean_absolute_difference_as_percent_of_the_mean_size": 21.4, "mean_absolute_difference_in_changes_between_members_as_percent_of_their_mean_size": null}, "RPBE against r²SCAN+rVV10": {"on_each_member's_sign": {"agree": 2, "disagree": 0}, "on_each_pair's_order": {"agree": 0, "disagree": 0, "too_close_to_tell": 1}, "mean_difference": -0.18, "mean_absolute_difference_as_percent_of_the_mean_size": 17.5, "mean_absolute_difference_in_changes_between_members_as_percent_of_their_mean_size": null}}}, {"quantity": "the largest rise on the whole way from the reactants to the products, any desorption included, in eV", "methods_and_checks": ["Plane-wave PAW DFT on slabs in the DFT code, with no zero-point terms. A learned potential proposed the structures, r²SCAN+rVV10 converged them, and any other method is a single point on those. This sort of step missed our check against measurements. Against a barrier that we estimated from the measured lifetime of SiH₃ on Si(001) and an assumed prefactor, with zero-point terms added and the lowest of our mechanisms, r²SCAN+rVV10 was 0.34 eV too low (36% of its size). On the same structures the error was 0.34 eV (37%) in HSE06-D3(BJ), 0.53 eV (56%) in rev-vdW-DF2, 0.40 eV (43%) in RPBE. RPBE has no dispersion term, so can put a state that dispersion binds, as it does a large adsorbed molecule, far too high. The methods' agreement is therefore also counted without it."], "members": [{"member": "bridging neighbouring atoms of two dimers in one row (Ge and Ge)", "note": "Its own record lists a doubt.", "r²SCAN+rVV10": 1.02, "HSE06-D3(BJ)": 1.15, "rev-vdW-DF2": 0.73, "RPBE": 0.79}, {"member": "bridging the two atoms of one dimer (Ge and Ge)", "note": "Its own record lists a doubt.", "r²SCAN+rVV10": 1.04, "HSE06-D3(BJ)": 1.1, "rev-vdW-DF2": 0.89, "RPBE": 0.91}], "agreement": {"margin": 0.03, "all methods but RPBE": {"on_each_member's_sign": {"agree": 2, "disagree": 0}, "on_each_pair's_order": {"agree": 0, "disagree": 1}}, "all methods": {"on_each_member's_sign": {"agree": 2, "disagree": 0}, "on_each_pair's_order": {"agree": 0, "disagree": 1}}, "HSE06-D3(BJ) against r²SCAN+rVV10": {"on_each_member's_sign": {"agree": 2, "disagree": 0}, "on_each_pair's_order": {"agree": 0, "disagree": 0, "too_close_to_tell": 1}, "mean_difference": 0.095, "mean_absolute_difference_as_percent_of_the_mean_size": 9.2, "mean_absolute_difference_in_changes_between_members_as_percent_of_their_mean_size": null}, "rev-vdW-DF2 against r²SCAN+rVV10": {"on_each_member's_sign": {"agree": 2, "disagree": 0}, "on_each_pair's_order": {"agree": 0, "disagree": 0, "too_close_to_tell": 1}, "mean_difference": -0.22, "mean_absolute_difference_as_percent_of_the_mean_size": 21.4, "mean_absolute_difference_in_changes_between_members_as_percent_of_their_mean_size": null}, "RPBE against r²SCAN+rVV10": {"on_each_member's_sign": {"agree": 2, "disagree": 0}, "on_each_pair's_order": {"agree": 0, "disagree": 0, "too_close_to_tell": 1}, "mean_difference": -0.18, "mean_absolute_difference_as_percent_of_the_mean_size": 17.5, "mean_absolute_difference_in_changes_between_members_as_percent_of_their_mean_size": null}}}, {"quantity": "the reaction energy, in eV", "methods_and_checks": ["Plane-wave PAW DFT on slabs in the DFT code, with no zero-point terms. A learned potential proposed the structures, r²SCAN+rVV10 converged them, and any other method is a single point on those. This sort of step missed our check against measurements. Against a barrier that we estimated from the measured lifetime of SiH₃ on Si(001) and an assumed prefactor, with zero-point terms added and the lowest of our mechanisms, r²SCAN+rVV10 was 0.34 eV too low (36% of its size). On the same structures the error was 0.34 eV (37%) in HSE06-D3(BJ), 0.53 eV (56%) in rev-vdW-DF2, 0.40 eV (43%) in RPBE. RPBE has no dispersion term, so can put a state that dispersion binds, as it does a large adsorbed molecule, far too high. The methods' agreement is therefore also counted without it."], "members": [{"member": "bridging neighbouring atoms of two dimers in one row (Ge and Ge)", "note": "Its own record lists a doubt.", "r²SCAN+rVV10": -0.46, "HSE06-D3(BJ)": -0.46, "rev-vdW-DF2": -0.65, "RPBE": -0.54}, {"member": "bridging the two atoms of one dimer (Ge and Ge)", "note": "Its own record lists a doubt.", "r²SCAN+rVV10": -0.01, "HSE06-D3(BJ)": 0.04, "rev-vdW-DF2": 0.06, "RPBE": 0.08}], "agreement": {"margin": 0.03, "all methods but RPBE": {"on_each_member's_sign": {"agree": 1, "disagree": 0, "too_close_to_tell": 1}, "on_each_pair's_order": {"agree": 1, "disagree": 0}}, "all methods": {"on_each_member's_sign": {"agree": 1, "disagree": 0, "too_close_to_tell": 1}, "on_each_pair's_order": {"agree": 1, "disagree": 0}}, "HSE06-D3(BJ) against r²SCAN+rVV10": {"on_each_member's_sign": {"agree": 1, "disagree": 0, "too_close_to_tell": 1}, "on_each_pair's_order": {"agree": 1, "disagree": 0}, "mean_difference": 0.025, "mean_absolute_difference_as_percent_of_the_mean_size": 10.6, "mean_absolute_difference_in_changes_between_members_as_percent_of_their_mean_size": 11.1}, "rev-vdW-DF2 against r²SCAN+rVV10": {"on_each_member's_sign": {"agree": 1, "disagree": 0, "too_close_to_tell": 1}, "on_each_pair's_order": {"agree": 1, "disagree": 0}, "mean_difference": -0.06, "mean_absolute_difference_as_percent_of_the_mean_size": 55.3, "mean_absolute_difference_in_changes_between_members_as_percent_of_their_mean_size": 57.8}, "RPBE against r²SCAN+rVV10": {"on_each_member's_sign": {"agree": 1, "disagree": 0, "too_close_to_tell": 1}, "on_each_pair's_order": {"agree": 1, "disagree": 0}, "mean_difference": 0.005, "mean_absolute_difference_as_percent_of_the_mean_size": 36.2, "mean_absolute_difference_in_changes_between_members_as_percent_of_their_mean_size": 37.8}}}]}